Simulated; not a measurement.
{"formula": "RuTe2", "space_group": "Pnnm", "property": "point defect", "of": {"defect": "Br on Te's site"}, "method": {"name": "HSE06 supercell at one k-point, with the atoms held where r²SCAN left them after a search in PBEsol, and corrected for its size", "program": "VASP 6.6.1, with our DFT code for the band gap and the permittivities, our DFT code for the step to the valence-band top, and pydefect 0.10.1 for the correction", "known_error": "Twenty donors' levels were 0.13 eV from measured ones on average, but the eight deeper than 0.1 eV were 0.3 off and the worst 1.2. Any check of this hybrid's levels against measurement, here or in the notes, used r²SCAN's step from the supercell's highest filled level to the valence-band top. None was repeated with the hybrid's own step, which is used here. That step is calculated in our DFT code, and is taken to be the same in VASP."}, "notes": ["Charges from +1 to −1 were calculated, in a supercell of 48 atoms whose images lie 10.7 Å apart. There, at one mean-value k-point, away from Γ, VASP relaxed eleven defect structures with PBEsol, and then, with r²SCAN, the best at each charge that the defect held. A relaxation stops, often at its first step in the second functional, once it is predicted to gain under 4 meV more in the first or 8 meV in the second, and that gain is counted. One that runs out of steps may have up to 50 meV left. The size correction (after Kumagai and Oba) uses a static permittivity of 19 to 28 by axis.", "Only the nearest neighbours are listed, so longer bonds may be left out."], "caution": "The crystal's structure or ground state is in some doubt; see the notes after the results.", "structure": {"cell": {"a": 5.334, "b": 6.441, "c": 4.039}, "sites": [["Ru", "2a", 0, 0, 0], ["Te", "4g", 0.2196, 0.3671, 0]], "relaxed_in": "r²SCAN", "starting_structure": "a measured one from the Crystallography Open Database"}, "values": {"host_band_gap_eV": 1.08, "stable_charges": [1, 0, -1], "transition_levels": [{"charges": "+1/0", "above_valence_band_eV": 0.29, "below_conduction_band_eV": 0.78}, {"charges": "0/-1", "above_valence_band_eV": 0.72, "below_conduction_band_eV": 0.36}]}, "ground_state": {"method": "r²SCAN", "program": "our DFT code", "energy_above_hull_meV_per_atom": 0, "magnetic_order": "none"}, "notes_on_the_results": {"notes": ["VASP then ran HSE06 on three of the defect's structures and on the perfect cell, with the atoms held. Those are the states that were stable in r²SCAN or might become so, and the hybrid hasn't tested any other charge. The valence-band top is the perfect cell's highest level, moved by HSE06's own step from its k-point to the true top, and the gap of 1.1 eV is HSE06's by our DFT code. These values leave out spin–orbit coupling, which narrows the ground state's gap by 0.06 eV. The step from the perfect cell's highest filled level to the valence-band top is 0.47 eV, by two HSE06 runs in our DFT code on r²SCAN's structures: the perfect supercell at its one k-point, and the crystal's own cell on a k-mesh. Having only one k-point shifts that level, usually downwards through the exact exchange, and counting the step from it cancels that error.", "As the Fermi level rises through the gap, the defect's charge goes from +1 to 0, then −1. (+1/0) lies 0.29 eV above the valence-band top and 0.78 eV below the conduction-band bottom. (0/−1) lies 0.72 eV above the valence-band top and 0.36 eV below the conduction-band bottom.", "Counting from the valence-band top, the study from r²SCAN's energies, in the same gap, has (+1/0) at 0.46 eV; (0/−1) at 0.80 eV.", "At a charge of +1, it has 3 Ru at 2.61 to 2.69 Å and 1 Te at 3.06 Å, where Te had 3 Ru at 2.65 Å and 1 Te at 2.90 Å. At a charge of 0, with one unpaired electron and 37% of the atoms' spin on one Te, it has 3 Ru at 2.62 to 2.67 Å and 1 Te at 3.18 Å, where Te had 3 Ru at 2.65 Å and 1 Te at 2.90 Å. At a charge of −1, it has 3 Ru at 2.63 to 2.66 Å, where Te had 3 Ru at 2.65 Å and 1 Te at 2.90 Å (of which 1 Te is now 3.27 Å away), and lies 0.3 Å off the site.", "The remaining notes are on the crystal's structure and ground state.", "Without spin–orbit coupling, a narrow gap in r²SCAN of a compound of Sb, Te, Hg or Tl can be too wide as well as too narrow."]}, "run_times": {"this_property": ["Our DFT code, r²SCAN single point (6 atoms, 72 k-points): 5 s on 4 vCPUs (Intel Xeon 6975P-C).", "Our DFT code, HSE06 single point with band energies (6 atoms, 128 k-points, bands at 5 k-points): 91 s on 16 vCPUs (AMD EPYC).", "Our DFT code, r²SCAN single point with band energies (6 atoms, 180 k-points, bands at 4 k-points): 10 s on 4 vCPUs (Intel Xeon Platinum 8488C).", "Our DFT code, r²SCAN DFPT Γ-point phonons, permittivity and Born charges with their ground state (6 atoms, 160 k-points, further k-points of its own for the field's response): 82 s on 4 vCPUs (AMD EPYC 9R45).", "pydefect, finite-size charge corrections, 12 runs: 2 to 4 s each on 4 vCPUs (AMD EPYC), summing to 35 s.", "Our DFT code, HSE06 single point of the perfect supercell for the step to the valence-band top (48 atoms, 1 k-point): 20 s on 16 vCPUs (Intel Xeon).", "Our DFT code, HSE06 single point with band edges for the step to the valence-band top (6 atoms, 120 k-points): 10 s on 16 vCPUs (Intel Xeon).", "Its runs, timed or not, include those on the perfect crystal, and the semilocal search for the defect's structures."]}}